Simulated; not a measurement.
{"material": "amorphous SiO₂/largely crystalline HfO₂ with an oxide layer of 50% Dy and 50% Ra", "family": "dipole layers between amorphous silica and largely crystalline hafnia", "design": {"dopant": "Dy", "codopant": "Ra", "share": 50}, "added_cations_1e14_per_cm2": {"Dy": 3.63, "Ra": 3.63}, "method": "Learned potentials made this structure. NEP89 quenched the two films, and PET-MAD relaxed them, and then, with every mass set to 25 u, melted the middle of the stack at 5000 K, held it at 3200 K for 4.5 ps, cooled it to 1400 K in 9 ps and then to 100 K, and relaxed it. r²SCAN in our DFT code at 500 eV (PAW, Γ point, dipole correction) then relaxed it for up to 12 steps, towards 0.12 eV/Å. Atoms tagged 0 stayed where the potentials put them, and those tagged 2 moved as one body. The undoped stacks' and crystalline oxides' values were calculated beforehand in our DFT code, with the same PAW files. A threshold shift is the vacuum step of a blank, which is the same stack with a layer of HfO₂, less this stack's. The learned potential is poor for open 4f shells, so it melted Y in place of Dy, and only the DFT relaxation tells the two apart. There Dy is trivalent, with its 4f electrons held in the core, so their levels are left out of the gap.", "check_against_measurements": "This method missed its check: for six elements, differences between mean shifts were 0.32 V off, where 0.25 was allowed and predicting no change gives 0.44. That supports a large change's direction, and not its size. The other quantities are unchecked. Measured with Dy alone, in other stacks: about −0.25 V from a 1 nm cap, of which an unknown share reached the interface (Van Elshocht et al., Journal of Vacuum Science and Technology B 27, 209, 2009). No measured shift was compared for Ra.", "limits": "There is no silicon channel, gate metal or fixed charge, and the layer was put at the interface by hand. The potentials have no explicit long-range electrostatics. PET-MAD's energies favour large dipoles more than r²SCAN's do, so it probably exaggerates differences between layers. The slab's free faces can set its gap. The melt's height is fixed by an assumed volume for each oxide, which the added thickness mostly repeats.", "note": "This is one small glass. Its step scatters from glass to glass by 0.6 to 1.2 V, depending on the layer, so only the mean of many is a prediction. A state's shares are as our DFT code divides it among the atoms, and another division would give other shares.", "caution": "Some of these results are doubtful; see the notes after them.", "zero_of_the_shifts": "The blank only adds HfO₂ to HfO₂, which should shift nothing, yet its vacuum step lies 0.26 ± 0.05 V from that of the stack with no layer, for an unknown cause. So the zero of these shifts is unsure by about that much, and those from the blank were mostly more negative than the measured ones.", "threshold_shift_of_all_cells_V": {"mean": -0.805, "standard_error": 0.084, "cells": 126, "mean_from_the_stack_with_no_layer": -0.534}, "r2SCAN": {"vacuum_step_hafnia_less_silica_eV": 0.774, "slab_gap_eV": 3.845, "highest_filled_state_shares": {"Si": 0.0, "O": 0.92, "Hf": 0.08, "Ra": 0.0, "Dy": 0.0}, "lowest_empty_state_shares": {"Si": 0.09, "O": 0.6, "Hf": 0.18, "Ra": 0.08, "Dy": 0.04}, "threshold_shift_V": -1.17, "largest_force_left_eV_per_angstrom": 0.083, "dopants": {"Dy": {"effective_coordination_number": 5.35, "oxygen_bond_angstrom": 2.271, "share_of_its_oxygens_on_Si": 0.43, "share_of_its_oxygens_on_Hf": 0.71}, "Ra": {"effective_coordination_number": 5.82, "oxygen_bond_angstrom": 2.828, "share_of_its_oxygens_on_Si": 0.38, "share_of_its_oxygens_on_Hf": 0.71}}, "Si_O_Si_bridges": 41, "oxygens_on_one_Si": 14, "O_O_bonds": 0}, "structure_from_the_learned_potentials": {"cell_angstrom": [10.5, 10.5, 31.0], "elements": "Si O O Si Si Si Si O O Si Si O Si O O O O O O Si O O Si O O O O Si O Si O Si O O O O O O Si O O O Si O Si O Si Si O Si O Si Si O O Si O O O O O O O Si O Si O O O O O O O O O O Hf O O O O O O Hf Hf O Hf Hf Hf Hf O Hf O O Hf Hf Hf O O O O O O Hf Hf O O O O O O O Hf O O Hf O O O O O Hf O Hf O O O O O O O Hf O Hf O Hf Hf O O O Hf O Hf Hf Ra Dy Dy Dy O Dy Ra Ra O O O O O O O Ra O O", "tags": "111001111100101010001101100110101000101010111000011100101001101101110101111211211211111112111211211121221121112122111221211122121221121121112211111111111111111111", "positions_angstrom": [[9.972, 0.803, 13.634], [3.301, 4.142, 10.87], [2.08, 7.063, 13.34], [3.596, 3.694, 6.782], [5.059, 10.08, 8.602], [9.356, 4.392, 11.857], [5.417, 5.31, 15.406], [6.329, 8.59, 12.025], [8.314, 1.124, 13.833], [2.79, 7.114, 14.841], [6.963, 6.134, 8.37], [6.933, 4.547, 8.66], [10.376, 9.422, 11.15], [4.485, 0.013, 5.392], [8.787, 3.936, 13.284], [4.47, 0.942, 7.906], [1.337, 8.713, 11.337], [0.477, 1.61, 8.049], [4.698, 9.013, 7.455], [1.615, 8.083, 7.241], [4.635, 4.306, 16.46], [9.945, 6.046, 9.536], [4.222, 6.594, 6.735], [3.016, 1.692, 15.662], [8.467, 3.647, 10.715], [10.227, 4.294, 7.392], [6.672, 10.283, 8.769], [4.887, 8.86, 11.4], [4.41, 10.234, 12.15], [5.058, 1.201, 6.389], [0.485, 4.262, 11.688], [3.952, 9.093, 5.991], [10.242, 0.007, 9.953], [4.401, 7.62, 5.455], [2.312, 8.982, 6.032], [0.42, 6.954, 7.169], [4.715, 10.316, 14.707], [8.428, 6.353, 7.667], [4.264, 3.255, 9.874], [5.656, 6.439, 7.478], [5.468, 2.154, 15.034], [4.059, 3.789, 8.33], [2.256, 7.428, 11.753], [3.937, 1.729, 10.452], [7.336, 3.336, 9.602], [4.502, 2.638, 5.938], [7.608, 0.792, 7.87], [0.862, 3.185, 7.866], [8.03, 2.126, 8.741], [8.803, 6.83, 10.446], [10.415, 0.368, 15.191], [1.728, 4.598, 10.655], [9.959, 5.845, 7.908], [2.048, 3.235, 6.766], [9.25, 8.313, 10.819], [10.395, 0.1, 8.303], [7.287, 6.859, 9.81], [1.39, 3.783, 9.293], [3.802, 5.15, 6.134], [4.576, 9.321, 9.892], [6.745, 5.879, 16.204], [8.996, 0.065, 7.441], [2.787, 8.595, 15.47], [4.496, 1.331, 11.917], [0.916, 9.347, 8.042], [4.135, 1.309, 14.546], [5.854, 3.187, 10.275], [3.839, 7.674, 11.646], [6.688, 1.162, 6.554], [1.839, 6.214, 10.777], [2.917, 7.122, 7.65], [8.918, 5.99, 11.839], [6.656, 5.588, 22.134], [0.679, 7.242, 19.381], [1.454, 1.017, 21.275], [6.676, 0.223, 25.608], [0.977, 6.722, 17.468], [2.105, 7.942, 21.712], [8.606, 5.999, 23.968], [3.658, 5.317, 20.639], [1.384, 2.033, 18.832], [9.87, 3.959, 23.226], [4.556, 8.322, 19.963], [4.693, 2.068, 17.1], [5.136, 6.671, 21.093], [9.525, 6.005, 16.99], [0.268, 3.755, 19.21], [7.354, 4.538, 20.464], [0.184, 2.357, 22.304], [5.203, 5.8, 24.477], [9.145, 7.432, 21.856], [5.458, 2.383, 22.708], [6.161, 5.808, 19.451], [3.516, 9.391, 24.436], [5.613, 9.849, 20.982], [10.28, 5.904, 22.644], [7.542, 7.578, 23.262], [1.156, 3.824, 21.078], [6.035, 1.666, 12.437], [0.346, 1.985, 13.144], [6.588, 4.801, 25.452], [2.973, 7.188, 18.094], [0.308, 7.5, 23.732], [5.436, 9.842, 24.417], [3.184, 1.291, 19.81], [6.534, 8.158, 21.645], [7.35, 2.666, 23.518], [9.258, 5.013, 20.179], [7.881, 3.066, 15.645], [6.507, 1.203, 17.438], [1.928, 2.462, 23.352], [1.802, 9.985, 19.027], [2.68, 0.534, 23.18], [6.001, 7.87, 24.588], [3.698, 10.385, 21.519], [2.357, 8.234, 19.854], [9.825, 3.352, 17.448], [6.321, 0.255, 22.8], [4.562, 4.086, 23.454], [3.876, 2.514, 21.399], [3.449, 6.531, 24.98], [2.862, 4.185, 22.184], [5.274, 0.898, 19.726], [0.089, 0.587, 19.62], [8.484, 9.257, 23.879], [9.828, 0.791, 23.323], [7.366, 10.114, 20.016], [8.84, 2.386, 25.557], [9.084, 0.562, 18.256], [1.776, 5.625, 22.945], [4.396, 1.277, 24.004], [7.273, 1.466, 19.341], [1.604, 4.815, 18.186], [8.118, 0.915, 24.438], [3.711, 0.428, 17.712], [10.151, 9.207, 22.699], [8.242, 4.042, 24.653], [6.73, 2.696, 20.983], [10.048, 9.596, 20.759], [3.94, 2.934, 18.696], [2.399, 7.658, 23.735], [1.394, 9.589, 23.484], [8.196, 4.432, 17.047], [7.05, 3.002, 13.809], [1.05, 3.517, 15.078], [1.746, 10.144, 16.567], [3.798, 5.092, 18.451], [8.385, 0.821, 16.22], [9.941, 9.97, 12.636], [6.567, 10.117, 13.52], [9.199, 7.485, 14.719], [8.641, 7.899, 19.252], [4.311, 6.897, 22.818], [1.785, 6.113, 15.628], [4.35, 6.544, 15.014], [5.96, 4.639, 14.036], [0.304, 8.501, 16.82], [7.516, 9.406, 15.403], [7.351, 3.543, 18.609], [5.25, 8.76, 17.017], [3.557, 1.88, 13.131], [9.561, 2.18, 20.426]]}, "structure_after_r2SCAN": {"cell_angstrom": [10.5, 10.5, 31.0], "elements": "Si O O Si Si Si Si O O Si Si O Si O O O O O O Si O O Si O O O O Si O Si O Si O O O O O O Si O O O Si O Si O Si Si O Si O Si Si O O Si O O O O O O O Si O Si O O O O O O O O O O Hf O O O O O O Hf Hf O Hf Hf Hf Hf O Hf O O Hf Hf Hf O O O O O O Hf Hf O O O O O O O Hf O O Hf O O O O O Hf O Hf O O O O O O O Hf O Hf O Hf Hf O O O Hf O Hf Hf Ra Dy Dy Dy O Dy Ra Ra O O O O O O O Ra O O", "tags": "111001111100101010001101100110101000101010111000011100101001101101110101111211211211111112111211211121221121112122111221211122121221121121112211111111111111111111", "positions_angstrom": [[9.608, 0.704, 13.726], [3.239, 4.162, 10.887], [1.854, 7.01, 13.36], [3.596, 3.694, 6.782], [5.059, 10.08, 8.602], [9.226, 4.303, 11.936], [4.875, 5.025, 15.532], [6.083, 8.58, 12.117], [7.953, 1.001, 13.889], [2.314, 6.921, 14.937], [6.963, 6.134, 8.37], [6.933, 4.547, 8.66], [10.236, 9.416, 11.176], [4.485, 0.013, 5.392], [8.445, 3.885, 13.285], [4.47, 0.942, 7.906], [1.185, 8.692, 11.38], [0.477, 1.61, 8.049], [4.698, 9.013, 7.455], [1.615, 8.083, 7.241], [4.069, 3.984, 16.525], [9.917, 6.007, 9.53], [4.222, 6.594, 6.735], [2.62, 1.497, 15.687], [8.408, 3.621, 10.71], [10.227, 4.294, 7.392], [6.672, 10.283, 8.769], [4.685, 8.831, 11.403], [4.08, 10.187, 12.071], [5.058, 1.201, 6.389], [0.363, 4.138, 11.715], [3.952, 9.093, 5.991], [10.198, -0.009, 9.946], [4.401, 7.62, 5.455], [2.312, 8.982, 6.032], [0.42, 6.954, 7.169], [4.192, 10.084, 14.652], [8.428, 6.353, 7.667], [4.194, 3.257, 9.892], [5.656, 6.439, 7.478], [5.134, 1.834, 15.063], [4.059, 3.789, 8.33], [2.073, 7.388, 11.799], [3.77, 1.751, 10.434], [7.29, 3.319, 9.6], [4.502, 2.638, 5.938], [7.608, 0.792, 7.87], [0.862, 3.185, 7.866], [8.03, 2.126, 8.741], [8.784, 6.771, 10.467], [9.991, 0.2, 15.279], [1.624, 4.542, 10.718], [9.959, 5.845, 7.908], [2.048, 3.235, 6.766], [9.165, 8.288, 10.747], [10.395, 0.1, 8.303], [7.264, 6.807, 9.829], [1.39, 3.783, 9.293], [3.802, 5.15, 6.134], [4.565, 9.294, 9.865], [6.156, 5.582, 16.388], [8.996, 0.065, 7.441], [2.333, 8.377, 15.617], [4.196, 1.288, 11.931], [0.916, 9.347, 8.042], [3.719, 1.12, 14.558], [5.795, 3.133, 10.236], [3.644, 7.629, 11.586], [6.688, 1.162, 6.554], [1.668, 6.156, 10.838], [2.917, 7.122, 7.65], [8.905, 5.939, 11.861], [6.012, 5.256, 22.252], [0.085, 6.925, 19.445], [0.841, 0.71, 21.394], [6.019, -0.117, 25.732], [0.431, 6.439, 17.548], [1.501, 7.612, 21.819], [7.949, 5.659, 24.092], [2.992, 5.003, 20.742], [0.804, 1.732, 18.969], [9.213, 3.619, 23.351], [3.926, 8.007, 20.096], [4.188, 1.782, 17.186], [4.496, 6.345, 21.214], [9.004, 5.71, 17.064], [-0.302, 3.443, 19.318], [6.719, 4.205, 20.572], [-0.46, 2.017, 22.43], [4.546, 5.46, 24.602], [8.494, 7.106, 21.997], [4.8, 2.052, 22.832], [5.474, 5.455, 19.576], [2.859, 9.051, 24.56], [4.994, 9.533, 21.095], [9.616, 5.562, 22.774], [6.885, 7.238, 23.386], [0.507, 3.503, 21.212], [5.717, 1.624, 12.454], [-0.035, 1.933, 13.311], [5.931, 4.461, 25.576], [2.403, 6.864, 18.19], [-0.349, 7.16, 23.856], [4.779, 9.502, 24.542], [2.612, 0.989, 19.906], [5.87, 7.827, 21.778], [6.693, 2.326, 23.642], [8.629, 4.687, 20.283], [7.429, 2.928, 15.709], [5.996, 0.916, 17.549], [1.271, 2.122, 23.477], [1.268, 9.696, 19.14], [2.023, 0.194, 23.304], [5.344, 7.53, 24.712], [3.097, 10.093, 21.65], [1.748, 7.909, 19.96], [9.202, 2.989, 17.606], [5.664, -0.085, 22.925], [3.905, 3.746, 23.579], [3.248, 2.219, 21.494], [2.792, 6.191, 25.104], [2.22, 3.877, 22.296], [4.693, 0.582, 19.833], [-0.488, 0.245, 19.745], [7.827, 8.917, 24.003], [9.171, 0.451, 23.447], [6.802, 9.831, 20.245], [8.183, 2.046, 25.681], [8.518, 0.195, 18.373], [1.119, 5.285, 23.069], [3.739, 0.937, 24.128], [6.715, 1.139, 19.482], [1.023, 4.49, 18.23], [7.461, 0.575, 24.562], [3.164, 0.161, 17.768], [9.497, 8.869, 22.832], [7.585, 3.702, 24.777], [6.118, 2.377, 21.112], [9.513, 9.251, 20.884], [3.384, 2.623, 18.769], [1.742, 7.318, 23.86], [0.737, 9.249, 23.608], [7.644, 4.207, 17.196], [6.704, 2.902, 13.854], [0.592, 3.302, 15.395], [1.242, 9.901, 16.682], [3.252, 4.788, 18.568], [7.917, 0.696, 16.352], [9.714, 9.937, 12.637], [6.161, 10.067, 13.671], [8.843, 7.431, 14.813], [8.036, 7.598, 19.438], [3.649, 6.519, 22.936], [1.18, 5.962, 15.591], [3.828, 6.276, 15.17], [5.454, 4.411, 14.143], [-0.171, 8.254, 16.905], [7.07, 9.323, 15.493], [6.739, 3.251, 18.712], [4.73, 8.517, 17.008], [3.215, 1.771, 13.138], [8.944, 1.829, 20.527]]}, "notes_on_the_results": {"known_limit": "Where our DFT code holds a lanthanide's 4f shell in the core, it uses pslibrary's PAW files with an added f projector. That projector was set by agreement with VASP, so a repeat in VASP isn't wholly independent. "}, "run_times": ["melt and quench of 2 cells with the learned potential PET-MAD, 64 runs (162 atoms): 3,016 to 5,166 s each on 4 vCPUs (AMD EPYC, Intel Xeon).", "r²SCAN relaxation in our DFT code, 126 runs (162 atoms): 286 to 3,027 s each on 16 vCPUs (AMD EPYC, Intel Xeon).", "HSE06 single point in our DFT code, 4 runs (162 atoms): 567 to 840 s each on 16 vCPUs (AMD EPYC)."]}